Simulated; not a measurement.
{"formula": "HfCo", "space_group": "Immm", "property": "plasma frequency and Fermi velocity", "method": {"name": "r²SCAN", "program": "The DFT code and BoltzTraP2 26.3.1", "known_error": "In our tests on 28 metals, its plasma frequencies missed the measured ones by 13% in the median and were mostly too high, most of all in the magnets Fe and FeSn, at 1.7 and 2.6 times the measured."}, "notes": ["BoltzTraP2 interpolated the bands from 3360 irreducible k-points. The sums over the Fermi surface are at 300 K, without spin–orbit coupling. The plasma frequency is Drude's, unscreened. All electrons are taken to have one mean free path λ, which isn't calculated. Correlations that make electrons heavier are left out.", "These are the figures of the magnetic order that is given, and can change much with that order.", "The remaining notes are on the crystal's structure and ground state.", "r²SCAN puts the magnetic metals Cr, Fe and Co too low in energy beside many of their compounds, so one that has been made can seem unstable, most of all where that element is among its competing phases.", "r²SCAN can give a metal moments that are too large, or that the real one lacks, and can choose the wrong order."], "values": {"plasma_frequency_eV": 3.21, "rms_fermi_velocity_1e5_m_per_s": 3.48, "resistivity_times_mean_free_path_1e-16_ohm_m2": 18.0, "lowest_plasma_frequency_eV": 1.93, "highest_plasma_frequency_eV": 3.79, "resistivity_times_mean_free_path_along_best_axis_1e-16_ohm_m2": 13.0, "resistivity_times_mean_free_path_along_worst_axis_1e-16_ohm_m2": 47.8}, "structure": {"cell": {"a": 3.157, "b": 4.212, "c": 14.205}, "sites": [["Hf", "2a", 0, 0, 0], ["Hf", "4j", 0.5, 0, 0.3262], ["Co", "2c", 0.5, 0.5, 0], ["Co", "4j", 0.5, 0, 0.143]], "relaxed_in": "r²SCAN", "starting_structure": "a calculated one from the Alexandria database"}, "ground_state": {"method": "r²SCAN", "program": "dft", "energy_above_hull_meV_per_atom": 109, "magnetic_order": "antiferromagnetic"}, "notes_on_the_results": {"notes": ["The plasma frequency is 3.79 eV along b, 3.59 along a and 1.93 along c, with a root mean square of 3.21. On their own k-mesh, these sums have 0.51 states per eV and atom at the Fermi level.", "The resistivity times λ is 13.0 × 10⁻¹⁶ Ω m² along b, 14.4 along a and 47.8 along c, with a harmonic mean of 18.0.", "The remaining notes are on the crystal's structure and ground state.", "The crystal lies 109 meV per atom above another structure of this formula, a measured one (COD 1525530) in space group Pm-3m."]}, "run_times": {"this_property": ["r²SCAN single point with band energies, 18 runs (12 atoms, 480 k-points, spin-polarised): from 50 s (bands at 480 k-points) to 4.0 min (bands at 320 k-points) on 16 vCPUs, summing to 31 min.", "BoltzTraP2, band interpolation and Boltzmann transport, 4 runs (12 atoms): from 5 s (18 bands, 90 irreducible k-points) to 13 s (18 bands, 1,336 irreducible k-points) on 4 vCPUs (AMD EPYC), summing to 30 s.", "BoltzTraP2, band interpolation and Boltzmann transport (12 atoms, 18 bands, 3,360 irreducible k-points): 60 s on 32 vCPUs (AMD EPYC).", "Together these used 8.7 vCPU-hours."]}}